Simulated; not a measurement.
{"formula": "Ti4CoIr3", "space_group": "I4/mmm", "property": "electric field gradients and quadrupole couplings", "method": {"name": "r²SCAN", "program": "dft", "known_error": "These runs use the DFT code's usual PAW data, as the ground state did."}, "notes": ["The gradients are for atoms at rest. Vzz is the tensor's principal value of largest size. A coupling is the size of eQVzz/h, for the isotope's tabulated quadrupole moment Q (Stone, IAEA, INDC(NDS)-0833, 2021). A site's number counts its element's sites in the structure's order.", "Spin–orbit coupling is left out, which can move the gradients at and beside Ir. In our tests it moved some heavy elements' by next to nothing, and Bi's in Bi₂Se₃ by over half.", "The gradients are those of the magnetic state, whose order, uneven filling of the orbitals or slight distortion can give a site a gradient or an asymmetry that the structure's symmetry forbids. Where it makes a site's atoms differ, the largest is given. An NQR line leaves out the hyperfine field of that order, which would split it.", "The remaining notes are on the crystal's structure and ground state.", "r²SCAN puts the magnetic metals Cr, Fe and Co too low in energy beside many of their compounds, so one that has been made can seem unstable, most of all where that element is among its competing phases.", "r²SCAN can give a metal moments that are too large, or that the real one lacks, and can choose the wrong order."], "caution": "Some of these results are doubtful; see the notes after them.", "structure": {"cell": {"a": 4.373, "c": 12.243}, "sites": [["Ti", "8g", 0, 0.5, 0.1226], ["Co", "2a", 0, 0, 0], ["Ir", "2b", 0, 0, 0.5], ["Ir", "4e", 0, 0, 0.2394]], "relaxed_in": "r²SCAN", "starting_structure": "a calculated one from the Alexandria database"}, "values": {"sites": {"Ti": {"Vzz_1e21_V_per_m2": -0.66, "asymmetry": 0.03, "isotope": "49Ti", "quadrupole_coupling_size_MHz": 3.95, "highest_NQR_line_MHz": 0.846}, "Co": {"Vzz_1e21_V_per_m2": -1.55, "asymmetry": 0.02, "isotope": "59Co", "quadrupole_coupling_size_MHz": 15.7, "highest_NQR_line_MHz": 3.36}, "Ir1": {"Vzz_1e21_V_per_m2": 20.3, "asymmetry": 0.0, "Vzz_axis": "along c", "isotope": "191Ir", "quadrupole_coupling_size_MHz": 400, "highest_NQR_line_MHz": 200}, "Ir2": {"Vzz_1e21_V_per_m2": -9.54, "asymmetry": 0.0, "Vzz_axis": "along c", "isotope": "191Ir", "quadrupole_coupling_size_MHz": 188, "highest_NQR_line_MHz": 94.1}}}, "ground_state": {"method": "r²SCAN", "program": "dft", "energy_above_hull_meV_per_atom": 27, "magnetic_order": "antiferromagnetic", "kind_of_order_is_decided_in_this_method": false}, "notes_on_the_results": {"notes": ["By Löwdin's projections in the DFT code, Ir1's d orbitals hold 7.96 electrons, and dxy + dx²−y² − (dxz + dyz)/2 − dz² is +0.01, with z along the axis of Vzz; Ir2's d orbitals hold 8.02 electrons, and dxy + dx²−y² − (dxz + dyz)/2 − dz² is −0.01, with z along the axis of Vzz. These counts move charge from anions to cations, so they compare only between sites with like neighbours, and to about 0.03 electron. A positive imbalance makes Vzz more positive, but uneven p orbitals, which aren't counted, often outweigh it.", "The gradient at Ir1 and Ir2 is less sure than the known error says.", "At Ti and Co, a coarser mesh of k-points may change the gradient by up to a quarter, or by 0.04 × 10²¹ V/m² where it is small.", "The remaining notes are on the crystal's structure and ground state.", "The magnetic order is undecided, since the lowest states are too close to rank with confidence."]}, "run_times": {"this_property": ["r²SCAN single point with electric field gradients (16 atoms, 972 k-points, spin-polarised): 3.0 min on 16 vCPUs (Intel Xeon).", "r²SCAN single point with electric field gradients on a coarser k-mesh as a check (16 atoms, 480 k-points, spin-polarised): 1.8 min on 16 vCPUs (Intel Xeon).", "r²SCAN single point (16 atoms, 400 k-points, spin-polarised): 58 s on 16 vCPUs (AMD EPYC).", "Together these used 92 vCPU-minutes."]}}